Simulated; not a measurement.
{"formula": "CeCu3Cr4O12", "space_group": "Im-3", "property": "Bader charges", "method": {"name": "r²SCAN+U (U = 1 eV on Ce and 1 eV on Cr), with Bader's analysis of the density", "program": "our DFT code", "known_error": "In our tests on over 100 crystals, our DFT code's and VASP's mean charges of an element differed by 0.01 e in the median, and by about 0.3 e at most, in perchlorates, where our DFT code's match a calculation with all the electrons."}, "notes": ["Sites are numbered by element in the order of the structure's list, and are given only where an element's atoms differ by 0.05 e or more.", "A range is over the atoms of one site, which the magnetic order or its distortion makes unlike.", "A Bader charge is not an oxidation state: in a salt it's usually smaller, and in an alloy it also counts how the atoms share the space.", "Our own script averages the atoms' charges, and gives any maximum of the density on a bond between two like atoms of a non-metal or metalloid to those atoms.", "Electrons between the atoms, as in an electride, count as an atom's unless the density has a maximum there.", "The remaining notes are on the crystal's structure and ground state.", "r²SCAN binds monovalent Cu in oxides too weakly against divalent Cu and the metal, by about 0.1 eV for each Cu atom in our test against measurement. So it makes Cu₂O unstable against CuO and Cu, though the real one is stable.", "r²SCAN+U can choose the wrong magnetic order, or give one to a crystal that really has none."], "caution": "The crystal's structure or ground state is in some doubt; see the notes after the results.", "structure": {"cell": {"a": 7.302}, "sites": [["Ce", "2a", 0, 0, 0], ["Cu", "6b", 0, 0.5, 0.5], ["Cr", "8c", 0.25, 0.25, 0.25], ["O", "24g", 0, 0.1713, 0.3033]], "relaxed_in": "r²SCAN+U (U = 1 eV on Ce and 1 eV on Cr)", "starting_structure": "a calculated one from the Open Quantum Materials Database"}, "values": {"mean_charges_e": {"Ce": 2.34, "Cu": 1.25, "Cr": 1.93, "O": -1.15}, "charges_of_unlike_sites_e": {"Cu": {"from": 1.21, "to": 1.28}}, "mean_basin_volumes_Å3": {"Ce": 14.2, "Cu": 9.2, "Cr": 7.2, "O": 10.3}}, "ground_state": {"method": "r²SCAN+U", "program": "our DFT code", "energy_above_hull_meV_per_atom": 1, "magnetic_order": "ferrimagnetic", "kind_of_order_is_decided_in_this_method": false}, "notes_on_the_results": {"notes": ["The remaining notes are on the crystal's structure and ground state.", "The magnetic order is undecided, since the lowest states are too close to rank with confidence.", "In its magnetic order, a distortion strains the crystal by up to 0.5% and shifts atoms by up to 0.03 Å, which is averaged out in the structure that is given.", "The crystal comes out as a metal with its U, which suits insulators: a U favours moments, and an order of charges or orbitals that would open a gap can be missed."]}, "run_times": {"this_property": ["Our DFT code, r²SCAN+U single point with Bader charges (20 atoms, 8×8×8 k-mesh, spin-polarised): 1.9 min on 16 vCPUs (AMD EPYC)."]}}